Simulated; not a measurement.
{"formula": "In3GaO6", "space_group": "R-3", "property": "electronic permittivity and Born charges", "method": {"name": "HSE06 perturbation theory, with the ions held, on the structure from r²SCAN", "program": "dft", "known_error": "In our tests of HSE06 on 19 crystals without moments, the electronic permittivity was typically 2% from the measured one, and at worst 35% too low."}, "notes": ["The indices and the reflectance, at normal incidence, hold well below the gap and above the vibrations, and the polarisability is by Clausius and Mossotti's relation. A single permittivity is a mean over directions, and the single index and the reflectance follow from the mean electronic permittivity. The principal indices are listed lowest first, and the birefringence is their spread.", "Tensors have x along a and y in the plane of a and b, and a Born tensor is that of the atom at its site's listed position, with a row for each direction of the field. An element's sites are numbered in the structure's order.", "The structure's stability wasn't tested in HSE06.", "The remaining notes are on the crystal's structure and ground state.", "The gap of an oxide of Zn, Cd, In or tetravalent Sn in r²SCAN is often half the real one."], "values": {"electronic_permittivity": 3.98, "refractive_index": 2.0, "principal_refractive_indices": [1.977, 2.004, 2.004], "birefringence": 0.028, "reflectance_below_the_gap": 0.11, "electronic_polarisability_Å3_per_formula_unit": 14.5, "electronic_permittivity_tensor": [[4.02, 0, 0], [0, 4.02, 0], [0, 0, 3.91]], "born_charges_e": [{"site": "In", "mean": 3.31, "tensor": [[3.46, 0.04, 0.07], [0.07, 3.28, 0.08], [0.07, -0.1, 3.2]]}, {"site": "Ga1", "mean": 3.31, "tensor": [[3.12, -0.04, 0], [0.04, 3.12, 0], [0, 0, 3.69]]}, {"site": "Ga2", "mean": 3.31, "tensor": [[3.59, 0.15, 0], [-0.15, 3.59, 0], [0, 0, 2.75]]}, {"site": "O1", "mean": -2.2, "tensor": [[-2.04, -0.01, 0], [0.01, -2.13, 0.23], [0.03, 0.29, -2.45]]}, {"site": "O2", "mean": -2.21, "tensor": [[-2.35, 0.07, -0.11], [0.06, -2.47, 0.28], [-0.12, 0.19, -1.83]]}]}, "structure": {"cell": {"a": 8.94, "c": 10.577}, "sites": [["In", "18f", 0.0426, 0.2667, 0.2067], ["Ga", "3a", 0, 0, 0], ["Ga", "3b", 0, 0, 0.5], ["O", "18f", 0.0241, 0.2036, 0.4026], ["O", "18f", 0.0267, 0.185, 0.883]], "relaxed_in": "r²SCAN", "starting_structure": "a calculated one from the Alexandria database"}, "ground_state": {"method": "r²SCAN", "program": "dft", "energy_above_hull_meV_per_atom": 20, "magnetic_order": "none"}, "notes_on_the_results": {"notes": ["The field's k-mesh was a little too coarse. So the response is corrected by two thirds of the change that r²SCAN shows from that mesh to a converged one, since HSE06's electronic permittivity changed by about that share in our tests. Uncorrected, its mean is 3.96."]}, "run_times": {"this_property": ["HSE06 single point (20 atoms, 3×3×3 k-mesh): 53 s on 16 vCPUs (AMD EPYC).", "HSE06 DFPT permittivity and Born charges with their ground state (20 atoms, 3×3×3 k-mesh): 5.5 min on 16 vCPUs (AMD EPYC).", "r²SCAN DFPT permittivity and Born charges with their ground state, 2 runs (20 atoms): 60 s (3×3×3 k-mesh) and 7.1 min (54 k-points, 288-point k-mesh for the field's response in a reduced basis) on 16 vCPUs (AMD EPYC).", "Together these used 3.9 vCPU-hours."]}}